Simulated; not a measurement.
{"film": "Pt", "face": "Pt(111)", "precursor": "Pt(acac)2", "co_reactants": ["O3"], "abbreviations": {"Hacac": "acetylacetone (enol), C5H8O2", "acac": "acetylacetonate, C5H7O2"}, "about": "A calculated cycle of thermal atomic layer deposition (ALD), in growth on one face of the film itself, so it says nothing of nucleation on another material. Its values are calculated, and use a measurement only where they say so. The precursor and the process may never have been tried, and volatility wasn't calculated. * marks an adsorbed species, (g) a gas and (s) a solid. Formulas show which atoms are joined, and no multiple bonds.", "caveat": "In rev-vdW-DF2's tests of this slab with Cl, CO and an adatom, a finer k-mesh than the energies' moved an energy of adsorption by up to 0.02 eV (1.5%), a wider cell (where the site was the same) by 0.03 eV (1.7%), and more held layers by 0.04 eV (2.7%), where the percentages are of those energies' mean size.", "series": ["Thermal ALD on Pt(111) with O3, in which the metal's precursor changes", "Thermal ALD on Pt(111) from Pt(acac)2, in which the co-reactant changes", "Thermal ALD from Pt(acac)2 and O3, in which the film or its face changes"], "conditions": "Pt(acac)2 at 10 Pa for 2 s, then O3 at 100 Pa for 10 s, each followed by 5 s in vacuum.", "method": {"slab": "The slab was cut from the crystal at rev-vdW-DF2's lattice (a = 3.954 Å), and is 6.8 Å thick, with its lowest 50% of atoms held.", "dft": "Plane-wave PAW DFT in our DFT code. Each adsorbed fragment and each step was calculated alone on a slab about 11 to 14 Å wide. Learned potentials proposed poses and paths, and rev-vdW-DF2 gave the structures and the adsorbates' harmonic vibrations. r²SCAN+rVV10, optB88-vdW and RPBE are single points on those. optB88-vdW is close kin to rev-vdW-DF2, so their agreement shows little. RPBE has no dispersion, and can leave a molecule unbound on those structures, which acts as a false barrier to its landing, so its kinetics means little for bulky precursors.", "network": "The steps were listed by rule: the loss of each ligand, the scissions of small fragments, chosen transfers of H and of ligands, and the ways to volatile products. A step outside that list may be faster. A metal complex or silane that any of our cycles doses is taken only in the pose in which it lands, even where a step makes it on the face. Some have a form that is lower by 0.2 to about 2 eV, so such a step can be far too slow. A larger ligand breaks down only by the one or two routes that a rough search with the learned potential PET-MAD found easiest, and takes H in one order. That choice matters: for one Ru precursor, adding other cycles' carbon fragments cut the growth 7 to 600 times, and the precursor's own deposition thousands of times.", "rates": "Harmonic transition-state theory, on the adsorbates' own modes less a saddle's lowest, with those under 50 cm⁻¹ raised to that, and ideal gases with their full entropy. There's no tunnelling, and equivalent paths count once. Diffusion and a molecule's landing in its adsorbed state are assumed to have no barrier. An atom joins or leaves a solid, with no barrier, as a bare adatom. On a flat face a lone one usually lies well above the solid, so the last ligand may leave more easily at a real step or island. A metal atom can also do so with one of the face's O, as at a kink, and in a further run with one halogen. Either can give etching, which may or may not be real. Where DFT's layers of a compound film's own elements, or of Al or Zn, gather into islands, atoms also pass straight between those and the solids, which can speed etching as well as growth, though a step's values are a lone adatom's. Other atoms first have to leave theirs.", "simulation": "Our own mean-field rate equations, with 15 sites a nm² and nothing fitted to measurements, ran from the clean face for up to 100 cycles. Residues can go on building up for thousands, so even a growth that isn't marked as still changing may later fall, or stop. By-products never return, one with a metal, Si or B but no C or H leaves no faster than its vapour pressure in that functional allows (where it isn't also a reactant, and the calculated solids and 100 Pa of O2 can make it up; RPBE's is often many powers of ten above the others', and can give false etching), and the face keeps its structure. In a cycle, residues stay on top and block the face, and a solid that their chemical potentials favour is only noted. The precursor was also run by itself, on the steps that all its cycles on this face share, and once more with its metal's carbides, nitrides, oxides and phosphides free to grow and one atomic layer of the film within reach. Any carbon of its own can also become graphite, with no barrier, in a third such run, and in no other. In those three its own O, and its N except on a nitride, are crowded as its other fragments are. No other solid has a surface of its own, so the model can miss the growth of an oxide that ends a real window. The cycles ended sooner only where they repeated exactly, or were very slow to integrate. Any others are marked as still changing if their deposit varied by over 5% plus 0.005 atoms a nm² in the last 30, unless they swing. A swing's mean can depend on the time steps. Bare foreign adatoms that are under 1e-20 a site name no solid, unless the face also holds islands of them, or bare carbon chains.", "crowding": "A fragment's binding weakens as in DFT's layers of it, or of one with the same two or more atoms other than H, and steeply beyond the densest, which a small cell can make too sharp for a large ligand. Any other, and NH3, is raised by the layer's spreading pressure times its van der Waals footprint, and if it's volatile by at most its binding. Any attraction in DFT's layers is left out, unless single atoms gather into islands. A gas with a calculated vapour pressure counts as volatile above 1e-4 Pa, a sharp switch that can itself start or stop the growth. Only this cycle's own layers lend their curves, so another cycle on this face may crowd the same fragment differently. A molecule that may lie on top of the layer takes almost no room, so one that evaporates slowly can pile up past a layer. A metal complex's saddle is raised as its reactants are, and any other by the mean of its two sides. There are no hydrogen bonds between unlike species, so NH3 and H2O are hindered too much. In 5678 of our rev-vdW-DF2 calculations of a fragment or a saddle in a layer of another, made after this rule was chosen, the mean rise was 0.52 eV, and 0.80 eV by this rule, whose mean error was 0.50 eV (77% of the rises' mean size). 40% of those layers were of O, CO, Cl or F, and 75% on pure metals. A full layer can jam, since a step's products need their whole size in it, which can give a false lack of growth. Growth can be very sensitive to those sizes: making one residue 7% smaller cut one cycle's a hundredfold, and giving fragments that differ only in H their own sizes, in place of one, moved some onsets by over 200 K, in several functionals alike. The model also assumes that H crowds only H, that bare metal atoms crowd only each other, that a co-reactant's own O, N, halogen, Si, B, Al or Zn species crowd only each other (but for O beside a halide or oxide precursor), and that all the rest crowd each other. In DFT's layers those groups do crowd each other. The assumption stands in for a real layer's defects and for reactions on top of it, so the groups' amounts can add up to more than a real face holds. One further run has a single group. Where a layer was calculated in two cells, and its lone fragment binds more strongly in the wider one than in the narrower, that gain is left out, as is any smaller repulsion."}, "checks_against_measurements": ["This model missed our pass mark against published processes (70% of each outcome right, and temperatures within 50 K, better than guessing their median and 75% in order). So did an earlier version, whose cases guided its changes. It ran at its own doses, on flat faces, and is fitted to no case, but wasn't built blind to any. Growth counted, self-limited or not, at any temperature that the paper tried, unless one foreign solid stayed favoured. The figures are rev-vdW-DF2's. Its new cases are too few for a pass. Of 6 processes that grew the metal, it grew it in 3, but all of those are just old cases with one more dose. In 6 that grew an oxide or a nitride, it grew no metal, but nothing else either. For 7 precursors, its temperatures of decomposition were a mean 219 K from the published ones (42% of the absolute temperature; +162 K with its sign), or 120 K (23%; +40 K) if their carbon can become graphite, against 85 K for guessing their median. Many of the published ones are only upper bounds, and one is disputed. On the old cases, which are no test of the changes, it grew the metal in 19 of the 24 that did (RPBE in 4, and rev-vdW-DF2 in 2 if every adsorbate crowds every other), and wrongly in 3 of the 11 that didn't. It was off by 78 K (16%; +58 K) in 18 lowest reported temperatures of growth, against 47 K for guessing, and by 267 K (50%; +255 K) in 8 of decomposition, or 126 K (24%; +37 K) with graphite, against 86 K. Temperatures outside 50 to 650 °C count as those ends, and without graphite 9 of the 15 precursors didn't decompose below 650 °C. Most of the processes that grew the metal burn the ligands of Ru, Rh or Ir, and none confirms the model's growth from a chloride, or of a silicide or an aluminide.", "The model also missed our pass mark on published processes for Co, Cu, Ni, Pt, W and four nitrides, with no silicide or aluminide among them. They were listed beforehand, but the model was then changed after runs on closely related cycles, and a few weren't calculated. In rev-vdW-DF2 it grew the metal in 13 of 15 that did (7 if every adsorbate crowds every other, and 4 in RPBE), though two of those were only a Cu precursor's own decomposition. The count stayed at 13 until more of nitrogen's steps were added, which made it 14, but that came after these results had been seen, so the gain is no test. It grew the metal in just 2 of 12 more that had been set aside as poorer tests. It grew a conducting nitride in 2 of 10 that did, and only from 450 °C. Of 28 that gave an oxide, another nitride or nothing, it wrongly grew the conductor in 11 (4 with that crowding), and nothing in 14. With O₂ or O₃ as the only co-reactant, all 12 processes of Co, Cu, Ni and W really gave oxides, but it gave the metal in 7. It was off by a mean 122 K (23% of the absolute temperature; +89 K with its sign) in 11 lowest reported temperatures of growth, most of all on the nitrides, against 79 K for guessing their median. In 11 temperatures of decomposition, many only bounds and none on Cu or Ni, it was off by 264 K (51%; +264 K), or 135 K (26%; +84 K) with graphite, against 66 K. Those figures count as 650 °C the 2 that didn't grow below that, and the 7 that didn't decompose (1 with graphite).", "Against the tabulated enthalpies of 26 whole reactions of 12 precursors (halides, carbonyls and RuO₄), for each molecule of precursor, the mean absolute error was 1.57 eV (47% of the mean size) in rev-vdW-DF2, 1.59 (47%) in r²SCAN+rVV10, 1.94 (57%) in optB88-vdW and 1.76 (52%) in RPBE. Every one was too far uphill in every method, so the methods' spread doesn't show this error. VASP repeated three of them in all but RPBE, and was a further 0.05 to 0.36 eV uphill (2% to 13% of the error). In rev-vdW-DF2, 93 differences between them of over 0.3 eV (5.1 on average) were 15% off, and 95% had the right sign. So rev-vdW-DF2 missed our pass mark (0.5 eV and 15%). For 3 that burn two precursors' ligands, the mean absolute error was 5.53 eV (8.9% of the mean size) in rev-vdW-DF2, 4.46 (7.1%) in r²SCAN+rVV10, 5.67 (9.1%) in optB88-vdW and 4.88 (7.8%) in RPBE. So rev-vdW-DF2 missed our pass mark (the same).", "Against 15 barriers of small molecules on Ru, Rh, Ir and NiAl, derived from measurements (three are those of functionals that match molecular beams, one of them RPBE), the mean absolute error was 0.41 eV (46% of the mean size) in rev-vdW-DF2, 0.50 (55%) in r²SCAN+rVV10, 0.35 (39%) in optB88-vdW and 0.16 (18%) in RPBE. On average rev-vdW-DF2 put the 7 from the gas 0.56 eV (77%) too low, the 5 splittings on the surface 0.29 eV (31%) too low and the 3 recombinations 0.28 eV (22%) too high. In rev-vdW-DF2, 29 differences between them of over 0.2 eV (0.87 on average) were 58% off, and 86% had the right sign. So rev-vdW-DF2 missed our pass mark (0.2 eV and 25%, with differences under 50% off and 85% right in sign). RPBE met it. Trends between faces are barely tested. No measured case had a halogen, a precursor or a large ligand, or was on Mo or a silicide.", "Against 9 binding energies of H, O and small molecules on Ru, Rh and Ir, derived from measurements, the mean absolute error was 0.33 eV (29% of the mean size) in rev-vdW-DF2, 0.49 (43%) in r²SCAN+rVV10, 0.33 (29%) in optB88-vdW and 0.29 (25%) in RPBE. In rev-vdW-DF2, all of them were too strong. RPBE's error is mostly that of NH₃ and two alkanes, which it binds too weakly or not at all. In rev-vdW-DF2, 7 differences between them of over 0.2 eV (0.61 on average) were 25% off, and 100% had the right sign. So rev-vdW-DF2 missed our pass mark (0.2 eV and 25%, with differences under 50% off and 85% right in sign). Trends between faces are barely tested. No measured case had a halogen, a precursor or a large ligand, or was on Mo or a compound."], "this_network": {"fragments": 70, "steps": {"with a saddle": 127, "with no saddle on their lowest proposed path": 2, "with an estimated top": 3, "left out for want of a value": 1}, "layers": 11, "left_out": ["CH3OH* → CH3* + OH*"]}, "how_steps_are_given": "Each functional's list is the reaction energy and the barrier (electronic, in eV), and log10 of the rate constant per second at 200, 300 and 400 °C. All are for the bare face, and count from reactants that lie apart, so crowding changes them. A rate is the constant times each reactant's coverage, and a landing's is for one site at its dose's pressure. The bonds and the prefactor are rev-vdW-DF2's, and the prefactor goes with the electronic barrier at 300 °C. The lists of fastest steps rank only scissions, chosen transfers and desorption, and not additions or most other reverse steps, which may be faster.", "cycle": {"simulation": "rev-vdW-DF2's at 300 °C", "outcome": "self-limited growth", "its last cycle's balance for each Pt atom, to two figures, without traces but with side reactions, which an endless supply of gas can make huge": "Pt(acac)2(g) + 3e+06 O3(g) → Pt(s) + 0.4 Hacac(g) + 6.9 CO2(g) + 1.1 CO(g) + 2.7 H2(g) + 4.6e+06 O2(g) + 2.7 H2O(g)", "route": "One closed route along that cycle's net flows, for one unit of Pt. Others run beside it, so its net reaction needn't be the balance.", "net": {"reaction": "Pt(acac)2(g) + 23 O3(g) → Pt(s) + 10 CO2(g) + 23 O2(g) + 7 H2O(g)", "electronic energy, and free energy at 200, 300 and 400 °C with each gas at 1 bar, in eV": {"rev-vdW-DF2": [-78.39, -89.14, -91.44, -93.68], "r²SCAN+rVV10": [-89.14, -99.89, -102.19, -104.43], "optB88-vdW": [-79.41, -90.16, -92.46, -94.7], "RPBE": [-81.91, -92.66, -94.96, -97.2]}, "agreement": "The functionals agree on the sign at 300 °C, where they differ by up to 10.75 eV, or 11% of its mean size.", "by_other_methods": {"about": "Enthalpy at 298 K, partly from measurement. The gases and the solid's free atoms are in each method, in Gaussians, with rev-vdW-DF2's vibrations. The atoms condense by their elements' measured enthalpies of sublimation (CRC Handbook, 2000), and a compound forms from its elements in rev-vdW-DF2. It has no spin–orbit coupling, whose lowering of a heavy atom would put deposition further downhill. No rate or simulation uses it. Against the tabulated enthalpies of 12 reductions of gaseous halides and oxides by H₂, the mean absolute error was 0.46 eV (20% of the mean size) in ωB97M-V, 0.55 (23%) in ωB97M(2) and 0.35 (15%) in CCSD(T). So ωB97M-V missed our pass mark (0.5 eV and 15%). On the 26 reactions by which the slabs' methods were checked, the mean absolute error was 0.72 eV (21% of the mean size) in ωB97M-V, 0.85 (25%) in ωB97M(2) and 0.32 (9.4%) in CCSD(T). On the 3 that burn ligands, the mean absolute error was 1.68 eV (2.7% of the mean size) in ωB97M-V, 1.68 (2.7%) in ωB97M(2) and 0.32 (2.1%) in CCSD(T) (on the 1 that gave a value). No scored case had Rh or Ir.", "enthalpy_at_25_°C_eV": {"CCSD(T)": -87.79, "ωB97M-V": -94.55, "ωB97M(2)": -93.56}}}, "doses": [{"dose": "Pt(acac)2", "sum": "Pt(acac)2(g) + 8 O* → Pt(s) + 4 CO2(g) + 3 CH2C* + 4 H2O(g)", "steps": [{"step": "Pt(acac)2(g) → Pt(acac)2*", "rev-vdW-DF2": [-2.47, 0.0, 3.6, 3.6, 3.5], "r²SCAN+rVV10": [-3.2, 0.0, 3.6, 3.6, 3.5], "optB88-vdW": [-2.62, 0.0, 3.6, 3.6, 3.5], "RPBE": [0.64, 0.64, -11.1, -9.8, -8.8]}, {"step": "Pt(acac)2* → Pt(CH3C(O)CHC(CH2)O)(acac)* + H*", "rev-vdW-DF2": [-0.35, 0.69, 6.0, 7.0, 7.7], "r²SCAN+rVV10": [-0.57, 0.59, 7.0, 7.9, 8.5], "optB88-vdW": [-0.18, 0.86, 4.1, 5.5, 6.5], "RPBE": [0.06, 1.07, 1.9, 3.7, 4.9], "bonds_at_the_saddle": "C–H 1.46 Å", "log10_prefactor": 13.1}, {"step": "Pt(CH3C(O)CHC(CH2)O)(acac)* → Pt(acac)* + CH3C(O)CHC(CH2)O*", "note": "Its top is the highest of several saddles.", "rev-vdW-DF2": [0.57, 1.1, 4.0, 6.0, 7.4], "r²SCAN+rVV10": [0.66, 1.15, 3.4, 5.5, 7.0], "optB88-vdW": [0.58, 1.09, 4.1, 6.1, 7.5], "RPBE": [-0.47, 0.61, 9.2, 10.3, 11.1], "bonds_at_the_saddle": "Pt–O 3.10 Å", "log10_prefactor": 15.7}, {"step": "Pt(acac)* → Pt(CH3C(O)CHC(CH2)O)* + H*", "rev-vdW-DF2": [-0.24, 0.79, 4.6, 5.8, 6.6], "r²SCAN+rVV10": [-0.56, 0.58, 6.8, 7.6, 8.1], "optB88-vdW": [-0.11, 0.93, 3.1, 4.6, 5.6], "RPBE": [0.76, 1.76, -5.8, -2.8, -0.7], "bonds_at_the_saddle": "C–H 1.45 Å", "log10_prefactor": 12.7}, {"step": "Pt(CH3C(O)CHC(CH2)O)* → Pt* + CH3C(O)CHC(CH2)O*", "rev-vdW-DF2": [0.56, 0.97, 3.5, 5.2, 6.5], "r²SCAN+rVV10": [0.46, 1.0, 3.2, 5.0, 6.3], "optB88-vdW": [0.63, 1.0, 3.1, 5.0, 6.3], "RPBE": [0.55, 0.95, 3.7, 5.4, 6.6], "bonds_at_the_saddle": "Pt–O 3.02 Å", "log10_prefactor": 13.8}, {"step": "CH3C(O)CHC(CH2)O* → CH2C(O)CHC(CH2)O* + H*", "times": "2", "rev-vdW-DF2": [-0.08, 0.82, 5.0, 6.2, 7.1], "r²SCAN+rVV10": [-0.27, 0.74, 5.9, 7.0, 7.8], "optB88-vdW": [0.04, 0.94, 3.7, 5.2, 6.2], "RPBE": [0.34, 1.2, 0.9, 2.9, 4.3], "bonds_at_the_saddle": "C–H 1.45 Å", "log10_prefactor": 13.4}, {"step": "CH2C(O)CHC(CH2)O* → CH2C(O)CHC(CH)O* + H*", "times": "2", "rev-vdW-DF2": [0.14, 0.85, 5.7, 7.0, 8.0], "r²SCAN+rVV10": [0.17, 0.95, 4.7, 6.2, 7.4], "optB88-vdW": [0.23, 0.93, 4.9, 6.4, 7.5], "RPBE": [-0.01, 0.68, 7.5, 8.6, 9.4], "bonds_at_the_saddle": "C–H 1.53 Å", "log10_prefactor": 14.6}, {"step": "CH2C(O)CHC(CH)O* → CH2C(O)CHCO* + CH*", "times": "2", "rev-vdW-DF2": [-0.7, 0.82, 5.0, 6.4, 7.4], "r²SCAN+rVV10": [-0.83, 0.81, 5.1, 6.5, 7.5], "optB88-vdW": [-0.67, 0.91, 4.1, 5.6, 6.8], "RPBE": [-0.7, 0.93, 3.8, 5.4, 6.5], "bonds_at_the_saddle": "C–C 1.84 Å", "log10_prefactor": 13.6}, {"step": "CH2C(O)CHCO* → CH2C(CH)O* + CO*", "times": "2", "rev-vdW-DF2": [-0.48, 0.91, 5.0, 6.7, 7.9], "r²SCAN+rVV10": [-0.47, 1.04, 3.7, 5.6, 6.9], "optB88-vdW": [-0.45, 0.88, 5.4, 7.0, 8.1], "RPBE": [-0.73, 0.64, 7.9, 9.1, 9.9], "bonds_at_the_saddle": "C–C 2.17 Å", "log10_prefactor": 14.7}, {"step": "CH2C(CH)O* → CH2C(C)O* + H*", "times": "2", "rev-vdW-DF2": [-0.04, 0.49, 9.2, 9.9, 10.4], "r²SCAN+rVV10": [-0.17, 0.42, 10.0, 10.6, 11.0], "optB88-vdW": [0.06, 0.59, 8.1, 9.0, 9.6], "RPBE": [0.03, 0.58, 8.2, 9.1, 9.7], "bonds_at_the_saddle": "C–H 1.48 Å", "log10_prefactor": 14.2}, {"step": "CH2C(C)O* → CH2CO* + C*", "times": "2", "rev-vdW-DF2": [-0.34, 0.68, 6.0, 7.3, 8.1], "r²SCAN+rVV10": [-0.52, 0.62, 6.6, 7.7, 8.5], "optB88-vdW": [-0.31, 0.73, 5.4, 6.7, 7.7], "RPBE": [-0.22, 0.82, 4.5, 6.0, 7.1], "bonds_at_the_saddle": "C–C 1.99 Å", "log10_prefactor": 13.2}, {"step": "CH2CO* → CHCO* + H*", "times": "2", "rev-vdW-DF2": [-0.06, 0.71, 6.5, 7.6, 8.4], "r²SCAN+rVV10": [-0.18, 0.64, 7.2, 8.2, 8.9], "optB88-vdW": [0.07, 0.83, 5.2, 6.5, 7.5], "RPBE": [0.08, 0.85, 5.0, 6.4, 7.4], "bonds_at_the_saddle": "C–H 1.49 Å", "log10_prefactor": 13.8}, {"step": "CHCO* → CO* + CH*", "times": "2", "rev-vdW-DF2": [-1.0, 0.75, 6.0, 7.4, 8.3], "r²SCAN+rVV10": [-1.16, 0.69, 6.7, 7.9, 8.8], "optB88-vdW": [-0.95, 0.79, 5.6, 7.0, 8.0], "RPBE": [-0.95, 0.76, 5.9, 7.3, 8.2], "bonds_at_the_saddle": "C–C 1.87 Å", "log10_prefactor": 13.9}, {"step": "CO* + O* → CO2*", "times": "4", "rev-vdW-DF2": [-0.09, 1.02, 2.1, 4.0, 5.4], "r²SCAN+rVV10": [0.17, 1.14, 0.8, 3.0, 4.5], "optB88-vdW": [-0.21, 0.98, 2.5, 4.4, 5.7], "RPBE": [-0.72, 0.95, 2.9, 4.7, 6.0], "bonds_at_the_saddle": "O–C 1.96 Å", "log10_prefactor": 13.0}, {"step": "CO2* → CO2(g)", "times": "4", "rev-vdW-DF2": [0.17, 0.17, 12.3, 12.5, 12.6], "r²SCAN+rVV10": [0.26, 0.26, 11.4, 11.7, 11.9], "optB88-vdW": [0.23, 0.23, 11.7, 12.0, 12.2], "RPBE": [-0.1, 0.0, 13.0, 13.1, 13.1], "log10_prefactor": 14.0}, {"step": "CH* → C* + H*", "rev-vdW-DF2": [0.46, 1.2, 1.6, 3.6, 5.1], "r²SCAN+rVV10": [0.29, 1.1, 2.6, 4.5, 5.8], "optB88-vdW": [0.55, 1.3, 0.5, 2.8, 4.4], "RPBE": [0.61, 1.36, -0.1, 2.2, 3.9], "bonds_at_the_saddle": "C–H 1.54 Å", "log10_prefactor": 14.2}, {"step": "CH* + C* → CHC*", "times": "3", "rev-vdW-DF2": [0.85, 1.52, -3.2, -0.4, 1.6], "r²SCAN+rVV10": [1.0, 1.57, -3.8, -0.9, 1.2], "optB88-vdW": [0.84, 1.59, -4.0, -1.1, 1.0], "RPBE": [0.84, 1.65, -4.6, -1.5, 0.6], "bonds_at_the_saddle": "C–C 1.52 Å", "log10_prefactor": 13.0}, {"step": "CHC* + H* → CH2C*", "times": "3", "rev-vdW-DF2": [-0.87, 0.63, 6.2, 7.4, 8.2], "r²SCAN+rVV10": [-0.76, 0.76, 4.8, 6.2, 7.2], "optB88-vdW": [-1.0, 0.56, 7.0, 8.0, 8.8], "RPBE": [-1.04, 0.58, 6.7, 7.8, 8.6], "bonds_at_the_saddle": "C–H 1.70 Å", "log10_prefactor": 12.9}, {"step": "H* + O* → OH*", "times": "4", "rev-vdW-DF2": [0.03, 1.01, 2.4, 4.3, 5.7], "r²SCAN+rVV10": [0.15, 1.2, 0.3, 2.6, 4.2], "optB88-vdW": [-0.04, 0.97, 2.8, 4.7, 6.0], "RPBE": [-0.11, 0.94, 3.2, 5.0, 6.2], "bonds_at_the_saddle": "O–H 1.64 Å", "log10_prefactor": 13.2}, {"step": "OH* + H* → H2O*", "times": "4", "rev-vdW-DF2": [-0.59, 0.3, 9.9, 10.5, 10.9], "r²SCAN+rVV10": [-0.45, 0.45, 8.3, 9.2, 9.8], "optB88-vdW": [-0.66, 0.25, 10.4, 10.9, 11.3], "RPBE": [-0.82, 0.18, 11.2, 11.5, 11.8], "bonds_at_the_saddle": "O–H 1.67 Å", "log10_prefactor": 13.1}, {"step": "H2O* → H2O(g)", "times": "4", "rev-vdW-DF2": [0.4, 0.4, 11.0, 11.5, 11.9], "r²SCAN+rVV10": [0.54, 0.54, 9.5, 10.3, 10.8], "optB88-vdW": [0.41, 0.41, 10.9, 11.5, 11.8], "RPBE": [-0.01, 0.0, 13.0, 13.1, 13.1], "log10_prefactor": 15.1}, {"step": "Pt* → Pt(s)", "reaction_energy_eV": {"rev-vdW-DF2": -1.16, "r²SCAN+rVV10": -1.13, "optB88-vdW": -1.11, "RPBE": -1.03}}]}, {"dose": "O3", "sum": "23 O3(g) + 3 CH2C* → 6 CO2(g) + 23 O2(g) + 3 H2O(g) + 8 O*", "steps": [{"step": "O3(g) → O3*", "times": "23", "rev-vdW-DF2": [-1.86, 0.0, 5.1, 5.0, 5.0], "r²SCAN+rVV10": [-2.28, 0.0, 5.1, 5.0, 5.0], "optB88-vdW": [-1.93, 0.0, 5.1, 5.0, 5.0], "RPBE": [-1.02, 0.0, 5.1, 5.0, 5.0]}, {"step": "O3* → O2* + O*, with no saddle by assumption", "times": "23", "note": "Many starts of O3* fell apart as they relaxed on the learned potential PET-MAD, so the simulation lets it split and rejoin with no saddle, beside any path that has one. DFT didn't test that.", "reaction_energy_eV": {"rev-vdW-DF2": -1.66, "r²SCAN+rVV10": -1.98, "optB88-vdW": -1.62, "RPBE": -1.3}}, {"step": "O2* → O2(g)", "times": "23", "rev-vdW-DF2": [0.86, 0.86, 8.1, 9.6, 10.6], "r²SCAN+rVV10": [0.94, 0.94, 7.3, 8.9, 10.1], "optB88-vdW": [0.85, 0.85, 8.3, 9.8, 10.8], "RPBE": [0.02, 0.02, 13.0, 13.1, 13.1], "log10_prefactor": 17.2}, {"step": "CH2C* + O* → CH2CO*", "times": "3", "rev-vdW-DF2": [-0.66, 1.53, -3.0, -0.2, 1.8], "r²SCAN+rVV10": [-0.37, 1.76, -5.5, -2.2, 0.1], "optB88-vdW": [-0.77, 1.52, -3.0, -0.1, 1.8], "RPBE": [-1.06, 1.47, -2.4, 0.3, 2.2], "bonds_at_the_saddle": "C–O 1.92 Å", "log10_prefactor": 13.2}, {"step": "CH2CO* → CHCO* + H*", "times": "3", "values": "as above"}, {"step": "CHCO* → CO* + CH*", "times": "3", "values": "as above"}, {"step": "CH* + O* → HCO*", "times": "3", "rev-vdW-DF2": [-0.27, 1.68, -4.6, -1.5, 0.7], "r²SCAN+rVV10": [0.0, 1.9, -6.9, -3.4, -0.9], "optB88-vdW": [-0.39, 1.69, -4.7, -1.5, 0.7], "RPBE": [-0.67, 1.65, -4.2, -1.2, 1.0], "bonds_at_the_saddle": "C–O 1.88 Å", "log10_prefactor": 13.3}, {"step": "HCO* → CO* + H*", "times": "3", "rev-vdW-DF2": [-1.01, 0.27, 10.5, 10.8, 11.0], "r²SCAN+rVV10": [-1.18, 0.26, 10.6, 10.9, 11.1], "optB88-vdW": [-0.87, 0.32, 9.9, 10.3, 10.6], "RPBE": [-0.85, 0.33, 9.9, 10.3, 10.6], "bonds_at_the_saddle": "C–H 1.26 Å", "log10_prefactor": 13.2}, {"step": "CO* + O* → CO2*", "times": "6", "values": "as above"}, {"step": "CO2* → CO2(g)", "times": "6", "values": "as above"}, {"step": "H* + O* → OH*", "times": "6", "values": "as above"}, {"step": "2 OH* → H2O* + O*", "times": "3", "rev-vdW-DF2": [-0.62, 0.0, 13.0, 13.1, 13.1], "r²SCAN+rVV10": [-0.6, 0.0, 13.0, 13.1, 13.1], "optB88-vdW": [-0.62, 0.0, 13.0, 13.1, 13.1], "RPBE": [-0.71, 0.0, 13.0, 13.1, 13.1], "bonds_at_the_saddle": "O–H 1.18 Å, H–O 1.24 Å", "log10_prefactor": 13.1}, {"step": "H2O* → H2O(g)", "times": "3", "values": "as above"}]}]}, "competing_reactions": {"fastest_steps_of_each_reactant_and_ligand": {"Pt(acac)2*": [{"step": "Pt(acac)2* → Pt(CH3C(O)CHC(CH2)O)(acac)* + H*", "values": "as above"}, {"step": "Pt(acac)2* → Pt(acac)* + acac*", "note": "Its top is the highest of several saddles.", "rev-vdW-DF2": [0.47, 1.03, 4.3, 6.1, 7.5], "r²SCAN+rVV10": [0.54, 1.06, 3.9, 5.8, 7.2], "optB88-vdW": [0.58, 1.06, 4.0, 5.9, 7.3], "RPBE": [-0.31, 0.65, 8.4, 9.5, 10.3], "bonds_at_the_saddle": "Pt–O 3.32 Å", "log10_prefactor": 15.2}, {"step": "Pt(acac)2* + O* → Pt(CH3C(O)CHC(CH2)O)(acac)* + OH*", "rev-vdW-DF2": [-0.33, 0.86, 4.3, 5.7, 6.7], "r²SCAN+rVV10": [-0.42, 0.89, 3.9, 5.4, 6.5], "optB88-vdW": [-0.22, 0.89, 4.0, 5.5, 6.5], "RPBE": [-0.05, 0.92, 3.6, 5.2, 6.2], "bonds_at_the_saddle": "C–H 1.57 Å, H–O 1.09 Å", "log10_prefactor": 13.3}, {"step": "Pt(acac)2* → Pt(acac)2(g)", "rev-vdW-DF2": [2.47, 2.47, -5.4, -0.9, 2.2], "r²SCAN+rVV10": [3.2, 3.2, -13.3, -7.4, -3.3], "optB88-vdW": [2.62, 2.62, -7.1, -2.2, 1.1], "RPBE": [-0.64, 0.0, 13.0, 13.1, 13.1], "log10_prefactor": 20.8}], "O3*": [{"step": "O3* → O2* + O*", "rev-vdW-DF2": [-1.66, 0.07, 11.7, 11.8, 11.9], "r²SCAN+rVV10": [-1.98, 0.06, 11.8, 11.9, 12.0], "optB88-vdW": [-1.62, 0.09, 11.5, 11.7, 11.8], "RPBE": [-1.3, 0.12, 11.2, 11.4, 11.6], "bonds_at_the_saddle": "O–O 1.45 Å", "log10_prefactor": 12.5}, {"step": "O3* → O3(g)", "rev-vdW-DF2": [1.86, 1.86, -2.6, 0.7, 3.0], "r²SCAN+rVV10": [2.28, 2.28, -7.1, -3.0, -0.1], "optB88-vdW": [1.93, 1.93, -3.4, 0.1, 2.5], "RPBE": [1.02, 1.02, 6.3, 8.1, 9.3], "log10_prefactor": 17.0}], "acac*": [{"step": "acac* → CH3C(O)CHC(CH2)O* + H*", "rev-vdW-DF2": [-0.26, 0.74, 6.9, 8.1, 8.9], "r²SCAN+rVV10": [-0.45, 0.66, 7.8, 8.8, 9.5], "optB88-vdW": [-0.17, 0.82, 6.1, 7.4, 8.3], "RPBE": [-0.11, 0.92, 5.0, 6.5, 7.5], "bonds_at_the_saddle": "C–H 1.43 Å", "log10_prefactor": 14.5}, {"step": "acac* + O* → CH3C(O)CHC(CH2)O* + OH*", "rev-vdW-DF2": [-0.23, 0.92, 4.2, 5.7, 6.8], "r²SCAN+rVV10": [-0.3, 0.97, 3.6, 5.3, 6.4], "optB88-vdW": [-0.21, 0.91, 4.3, 5.8, 6.9], "RPBE": [-0.21, 0.9, 4.4, 5.9, 7.0], "bonds_at_the_saddle": "C–H 1.59 Å, H–O 1.10 Å", "log10_prefactor": 13.8}]}, "the_precursor_alone": {"about": "One dose and purge of the precursor on the clean face at 400 °C, in rev-vdW-DF2's simulation.", "gases_given_off_less_taken_up_per_nm2": {"H2(g)": 4.8, "CO(g)": 3.0, "Pt(acac)2(g)": -0.98, "Hacac(g)": 0.47, "C2H2(g)": 0.12}, "left_on_each_nm2": {"C*": 3.9, "C2*": 0.11}, "one_of_its_routes": "Pt(acac)2(g) → Pt(s) + 7/4 Hacac(g) + 1/2 CO(g) + 3/4 C*", "steps": [{"step": "Pt(acac)2(g) → Pt(acac)2*", "values": "as above"}, {"step": "Pt(acac)2* → Pt(CH3C(O)CHC(CH2)O)(acac)* + H*", "times": "1/4", "values": "as above"}, {"step": "Pt(CH3C(O)CHC(CH2)O)(acac)* → Pt(acac)* + CH3C(O)CHC(CH2)O*", "times": "1/4", "values": "as above"}, {"step": "Pt(acac)2* → Pt(acac)* + acac*", "times": "3/4", "values": "as above"}, {"step": "Pt(acac)* → Pt* + acac*", "rev-vdW-DF2": [0.57, 0.83, 4.2, 5.7, 6.7], "r²SCAN+rVV10": [0.36, 0.67, 5.9, 7.1, 7.9], "optB88-vdW": [0.7, 0.85, 3.9, 5.5, 6.5], "RPBE": [1.42, 1.49, -3.0, -0.4, 1.5], "bonds_at_the_saddle": "Pt–O 3.33 Å", "log10_prefactor": 12.9}, {"step": "CH3C(O)CHC(CH2)O* → CH2C(O)CHC(CH2)O* + H*", "times": "1/4", "values": "as above"}, {"step": "CH2C(O)CHC(CH2)O* → CH2C(O)CHC(CH)O* + H*", "times": "1/4", "values": "as above"}, {"step": "CH2C(O)CHC(CH)O* → CH2C(O)CHCO* + CH*", "times": "1/4", "values": "as above"}, {"step": "CH2C(O)CHCO* → CH2C(CH)O* + CO*", "times": "1/4", "values": "as above"}, {"step": "CH2C(CH)O* → CH2C(C)O* + H*", "times": "1/4", "values": "as above"}, {"step": "CH2C(C)O* → CH2CO* + C*", "times": "1/4", "values": "as above"}, {"step": "CH2CO* → CHCO* + H*", "times": "1/4", "values": "as above"}, {"step": "CHCO* → CO* + CH*", "times": "1/4", "values": "as above"}, {"step": "CO* → CO(g)", "times": "1/2", "rev-vdW-DF2": [1.92, 1.92, -3.7, -0.2, 2.2], "r²SCAN+rVV10": [2.15, 2.15, -6.1, -2.2, 0.5], "optB88-vdW": [1.82, 1.82, -2.6, 0.7, 2.9], "RPBE": [1.41, 1.41, 1.8, 4.3, 6.0], "log10_prefactor": 16.7}, {"step": "CH* → C* + H*", "times": "1/2", "values": "as above"}, {"step": "acac* + H* → Hacac*", "times": "7/4", "rev-vdW-DF2": [-0.29, 0.36, 10.2, 10.9, 11.4], "r²SCAN+rVV10": [-0.18, 0.54, 8.2, 9.3, 10.0], "optB88-vdW": [-0.33, 0.27, 11.2, 11.7, 12.0], "RPBE": [-0.3, 0.14, 12.5, 12.8, 13.0], "bonds_at_the_saddle": "O–H 1.31 Å", "log10_prefactor": 14.0}, {"step": "Hacac* → Hacac(g)", "times": "7/4", "rev-vdW-DF2": [1.22, 1.22, 6.8, 8.9, 10.4], "r²SCAN+rVV10": [1.67, 1.67, 2.0, 5.0, 7.0], "optB88-vdW": [1.22, 1.22, 6.8, 8.9, 10.4], "RPBE": [-0.52, 0.0, 13.0, 13.1, 13.1], "log10_prefactor": 19.6}, {"step": "Pt* → Pt(s)", "values": "as above"}]}, "by_thermodynamics": {"about": "Each reactant's most favourable overall reaction by itself or with the film, whatever its rate, among the calculated solids and this network's gases, by rev-vdW-DF2's free energy at 300 °C.", "Pt(acac)2": {"reaction": "Pt(acac)2(g) → Pt(s) + 9/2 C(s) + 2 CO2(g) + 7/2 CH4(g)", "electronic energy, and free energy at 200, 300 and 400 °C with each gas at 1 bar, in eV": {"rev-vdW-DF2": [-3.86, -6.95, -7.52, -8.09], "r²SCAN+rVV10": [-3.88, -6.97, -7.55, -8.11], "optB88-vdW": [-3.83, -6.92, -7.5, -8.06], "RPBE": [-3.96, -7.05, -7.63, -8.19]}, "agreement": "The functionals agree on the sign at 300 °C, where they differ by up to 0.13 eV, or 2% of its mean size."}, "O3": {"reaction": "9/4 Pt(s) + O3(g) → 3/4 Pt3O4(s)", "electronic energy, and free energy at 200, 300 and 400 °C with each gas at 1 bar, in eV": {"rev-vdW-DF2": [-4.14, -3.08, -2.87, -2.67], "r²SCAN+rVV10": [-4.86, -3.79, -3.58, -3.38], "optB88-vdW": [-4.56, -3.5, -3.29, -3.09], "RPBE": [-3.02, -1.95, -1.74, -1.54]}, "agreement": "The functionals agree on the sign at 300 °C, where they differ by up to 1.84 eV, or 64% of its mean size."}}, "decomposition_in_the_gas": {"method": "Single points in Gaussian bases in our DFT code, on PBE0-D3(BJ) structures, for the single steps that a search with the learned potential OrbMol-v2 found likeliest. Saddles have transition-state theory's rates, and bonds that break without one a ceiling, from rejoining at every collision. The rates are for 10 Pa of the vapour in 100 Pa of N2, and are forward ones alone, so less is lost where the products rejoin. Surfaces, chains and routes of several steps aren't counted, and can be far faster. Against 5 measured rates of silanes' and aluminium alkyls' eliminations at high pressure, the rates were off by a mean factor of 18.1 in ωB97M-V, 19.8 in PBE0-D3(BJ) and 86.0 in r²SCAN-D4. As free-energy barriers, in ωB97M-V, 8 differences between them of over 0.2 eV (0.68 on average) were 29% off, and 100% had the right sign. So ωB97M-V missed our pass mark (tenfold, with differences under 50% off and 85% right in sign). No transition metal's rate was checked, nor the slowing at low pressure. These rates aren't in the simulation.", "Pt(acac)2": {"fastest_at_400_°C": "Pt(acac)2 → Pt(acac)(CH3) + CH3C(O)CHCO", "log10 of a ceiling on the calculated channels' forward rate per second at 200, 300 and 400 °C": {"ωB97M-V": [-11.1, -5.2, -1.1], "PBE0-D3(BJ)": [-12.0, -6.0, -1.7], "r²SCAN-D4": [-11.6, -5.7, -1.6], "ωB97M(2)": [-12.4, -6.3, -2.0], "CCSD(T)": [-11.7, -5.7, -1.5]}}, "O3": {"fastest_at_400_°C": "O3 → O2 + O", "log10 of a ceiling on the calculated channels' forward rate per second at 200, 300 and 400 °C": {"ωB97M-V": [0.5, 1.8, 2.7], "PBE0-D3(BJ)": [0.5, 1.8, 2.7], "r²SCAN-D4": [-1.4, 0.2, 1.4], "ωB97M(2)": [0.3, 1.6, 2.5], "CCSD(T)": [-1.6, 0.1, 1.3]}}}}, "simulated_growth": {"about": "Simulated every 25 °C. Growth is the metal's atoms a nm² in the last cycle, and counts from 0.15. It's unlimited, as in chemical vapour deposition, if it's over 30 or if a dose of the precursor by itself still deposits over a quarter as much after 200 to 1,900 s of it, on the shared steps, which lack any traps or routes that this cycle's add. That deposit may then still be changing, by tenfold or more. What one reactant deposits otherwise is named at about that share, and etching is a net loss of the metal. Such rates assume an endless supply of gas. Self-limited growth needn't be saturated, since the cycle may clear the residues that stop a reactant by itself. A window is where growth is self-limited, the metal's share of the deposit is within 9 at.% of the film's, the precursor doesn't go on depositing with its residues, and no foreign solid is named. One is named only if it's favoured at the end of every dose (in unlimited growth, of the precursor's), among the elements and the incomplete set of compounds, nearly all binary, that were calculated. The face also has to hold over one atom a nm² of each of its foreign elements, even if only in whole ligands, so a solid may be favoured within a window too. Of several, the one that gains most for each of its atoms is named, though another may be more stable. All four functionals put every checked deposition from a halide, a carbonyl or RuO4 too far uphill, by about half of its enthalpy's mean size, so a lack of growth, or etching, may be false even where they agree.", "doubt": "The precursor's carbon has no sink in the model's main runs, so any that stays shuts the face, and limits the growth by assumption. A lack of deposition by the precursor alone, or a window's upper end, is therefore no sign that it's stable. In the other limit, if its carbon can also become graphite with no barrier, which may be too easy, the precursor alone first goes on depositing at 175 °C in rev-vdW-DF2. Only bare C atoms and chains become graphite, so any other fragments can jam the face, and delay that by over 100 K. PtO2 leaves as fast as its vapour pressure in the model allows at 425 to 650 °C in rev-vdW-DF2; 625 to 650 °C in r²SCAN+rVV10; 450 to 650 °C in optB88-vdW; 75 to 300 °C in RPBE. That rate is an upper bound, and the pressure can be several powers of ten off, so any etching, onset or end of growth there is unsure. Up to 400 °C the film is etched as PtO2 in only some functionals (100 to 400 °C in RPBE), so that may be their error. At 100 °C that gas's vapour pressure is about 1e-25 Pa in rev-vdW-DF2, 1e-36 Pa in r²SCAN+rVV10, 1e-27 Pa in optB88-vdW and 1e-5 Pa in RPBE. Near or below the simulated amounts of O*, DFT's layers rebuild the face or react, so their saturation is unsure, and a real face may go on reacting.", "rev-vdW-DF2": {"outcomes": {"50 to 75 °C": "no growth of Pt, with solid C favoured", "100 to 150 °C": "no growth of Pt, with solid PtO2 favoured", "175 to 450 °C": "self-limited growth", "475 to 650 °C": "etching"}, "°C": [100, 150, 200, 250, 300, 350, 400], "Pt in a cycle": [0.014, 0.053, 1.6, 1.9, 1.7, 1.3, 1.0], "Pt from the precursor alone, with no sink for its carbon": [0, 0, 0, 0, 0, 0.0062, 0.0076], "Pt from the precursor alone, if its residues can form solids, and its carbon graphite, with no barrier": [0, 0.097, 10, 140, 1400, 9400, 38000], "earlier_cycles_that_did_grow_where_the_last_doesn't,_if_ten_or_more": {"125 °C": 38, "150 °C": 68}, "C left in broken ligands by its first dose": [14, 10, 8.2, 9.2, 8.1, 5.5, 4.2], "at_150_°C_where_the_cycles_give_no_growth": {"left_on_each_nm2": {"O*": 8.9, "CH3C(O)O*": 6.2, "PtO2*": 1.1}, "most_limiting_step": "CH3C(O)O* + O* → CH2C(O)O* + OH*, in the dose and purge of O3. Its barrier on the bare face is 1.82 eV. Made ten times faster both ways, it raises the growth a few cycles later from 0.053 to 0.81, the most of 40 tried that pile up no residue. Over the last 20 of 200 more cycles the mean growth is 1.3 with that haste, and 0.053 without."}}, "r²SCAN+rVV10": {"outcomes": {"50 °C": "no growth of Pt, with solid PtO2 favoured", "75 to 125 °C": "no growth of Pt, with solid C favoured", "150 °C": "self-limited growth, with solid Pt3O4 favoured", "175 to 650 °C": "self-limited growth"}, "°C": [100, 150, 200, 250, 300, 350, 400], "Pt in a cycle": [0, 1.3, 1.4, 1.7, 1.8, 1.7, 1.5], "Pt from the precursor alone, with no sink for its carbon": [0, 0, 0, 0, 0, 0.046, 0.16], "Pt from the precursor alone, if its residues can form solids, and its carbon graphite, with no barrier": [0, 0.28, 4.6, 66, 580, 3700, 17000], "C left in broken ligands by its first dose": [14, 14, 8.9, 11, 11, 9.6, 6.6], "at_125_°C_where_the_cycles_give_no_growth": {"left_on_each_nm2": {"O*": 12, "PtO(acac)*": 1.7, "CH3C(O)O*": 0.54, "CH3C(C)O*": 0.27}, "most_limiting_step": "PtO(acac)* → PtO* + acac*, in the dose and purge of Pt(acac)2. Its barrier on the bare face is 1.27 eV. Made ten times faster both ways, it raises the growth a few cycles later from 0.003 to 0.011, the most of 1 tried that pile up no residue. Over the last 20 of 200 more cycles the mean growth is 0.0069 with that haste, and 0.0027 without."}}, "optB88-vdW": {"outcomes": {"50 to 125 °C": "no growth of Pt, with solid C favoured", "150 to 175 °C": "no growth of Pt, with solid PtO2 favoured", "200 to 350 °C": "self-limited growth", "375 to 500 °C": "unlimited growth, with solid C favoured", "525 to 650 °C": "etching"}, "°C": [100, 150, 200, 250, 300, 350, 400], "Pt in a cycle": [0.01, 0.016, 3.3, 4.5, 4.8, 4.0, 3.7], "Pt from the precursor alone, with no sink for its carbon": [0, 0.0085, 0, 0, 0.048, 0.55, 1.2], "Pt from the precursor alone, if its residues can form solids, and its carbon graphite, with no barrier": [0, 0.018, 0.24, 39, 320, 6200, 60000], "still_changing_in_the_last_cycle": "75 to 100 °C", "earlier_cycles_that_did_grow_where_the_last_doesn't,_if_ten_or_more": {"150 °C": 13, "175 °C": 23}, "C left in broken ligands by its first dose": [15, 14, 8.6, 9.8, 9.4, 6.2, 4.0], "at_175_°C_where_the_cycles_give_no_growth": {"left_on_each_nm2": {"CH3C(O)O*": 5.9, "PtO2*": 3.5, "O*": 2.6}, "most_limiting_step": "CH3C(O)O* + O* → CH2C(O)O* + OH*, in the dose and purge of O3. Its barrier on the bare face is 1.84 eV. Made ten times faster both ways, it raises the growth a few cycles later from 0.14 to 2.9, the most of 44 tried that pile up no residue. Over the last 20 of 200 more cycles the mean growth is 3 with that haste, and 0.14 without."}}, "RPBE": {"outcomes": {"50 to 75 °C": "no growth of Pt, with solid Pt3O4 favoured", "100 °C": "etching", "125 °C": "etching, with solid Pt3O4 favoured", "150 to 650 °C": "etching"}, "°C": [100, 150, 200, 250, 300, 350, 400], "Pt in a cycle": [-1.2, -260, -21000, -730000, -4600000, -5800000, -6200000], "Pt from the precursor alone, with no sink for its carbon": [0, 0, 0, 0, 0, 0, 0], "Pt from the precursor alone, if its residues can form solids, and its carbon graphite, with no barrier": [0, 0, 0, 0, 0, 0, 0], "C left in broken ligands by its first dose": [0, 0, 0, 0, 0, 0, 0], "at_75_°C_where_the_cycles_give_no_growth": {"left_on_each_nm2": {"PtO2*": 4.5}}}, "rev-vdW-DF2, if every adsorbate crowds every other": {"50 °C": "no growth of Pt, with solid PtO2 favoured", "75 to 200 °C": "no growth of Pt, with solid C favoured", "225 to 250 °C": "no growth of Pt, with solid Pt3O4 favoured", "275 °C": "self-limited growth", "300 to 425 °C": "self-limited growth, with solid C favoured", "450 °C": "self-limited growth", "475 to 650 °C": "etching"}}, "one_simulated_cycle": {"about": "Cycle 3 of rev-vdW-DF2's simulation at 300 °C, on each nm². Only the largest amounts are given.", "doses": [{"dose": "Pt(acac)2", "gases_given_off_less_taken_up": {"H2(g)": 4.6, "CO2(g)": 3.8, "CO(g)": 1.8, "Pt(acac)2(g)": -1.7, "H2O(g)": 1.3, "Hacac(g)": 0.68, "C2H2(g)": 0.028}, "left_after_its_purge": {"CH2C*": 2.9, "C*": 1.2, "CHC*": 0.33, "CH*": 0.3}}, {"dose": "O3", "gases_given_off_less_taken_up": {"O2(g)": 7800000, "O3(g)": -5200000, "CO2(g)": 8.1, "H2O(g)": 3.2}, "left_after_its_purge": {"O*": 5.1}}]}, "simulated_window_up_to_400_°C": {"rev-vdW-DF2": "175 to 400 °C", "r²SCAN+rVV10": "175 to 400 °C", "optB88-vdW": "200 to 350 °C", "RPBE": "none", "agreement": "The functionals disagree on whether there is one.", "rev-vdW-DF2, if every adsorbate crowds every other": "275 °C", "rev-vdW-DF2, if the steps whose tops weren't found have no barrier": "175 to 400 °C", "what the precursor's own deposition leaves of each window if its carbon can also become graphite with no barrier": {"rev-vdW-DF2": "none", "r²SCAN+rVV10": "none", "optB88-vdW": "200 °C"}, "caveat": "Within rev-vdW-DF2's window, a long dose of the precursor by itself favours solid C. It might go on decomposing on that solid, which the model can't show, so a real window may end far lower.", "solids_within_a_cycle": "At 300 °C rev-vdW-DF2 favours solid C after Pt(acac)2, by 1.09 eV an atom; and PtO2 after O3, by 0.67 eV an atom. The model keeps such atoms on top, for another dose to remove, so a real film may be less pure, or that solid.", "self-limited growth, without the window's other conditions": {"rev-vdW-DF2": "175 to 400 °C", "r²SCAN+rVV10": "150 to 400 °C", "optB88-vdW": "200 to 350 °C", "RPBE": "none"}}}